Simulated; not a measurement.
{"formula": "SrCu2GeS4", "space_group": "I-42m", "property": "spin–orbit splittings at the band edges", "method": {"name": "r²SCAN with spin–orbit coupling", "program": "dft", "known_error": "In our tests on 11 semiconductors with no atom heavier than tellurium, r²SCAN's split-off energies were typically 5% under the measured ones (in Carrier and Wei, arXiv:cond-mat/0403409), while its gaps are usually too narrow, and its spin splittings have had only one test against measurement (Sakano et al., arXiv:1205.3005)."}, "notes": ["The bands, and so the gap, were made self-consistent with spin–orbit coupling, with no atom moved.", "Coordinates of k are in the reciprocal axes of the conventional cell.", "The remaining notes are on the crystal's structure and ground state.", "r²SCAN puts Cu's and Ag's filled d levels too high, so such a compound's gap is typically 0.6 to 1.1 eV too narrow, and can close."], "values": {"r²SCAN_gap_without_the_coupling_eV": 1.13, "r²SCAN_gap_with_the_coupling_eV": 1.13, "valence_top_at": "zone-boundary point k = (0, 0, 1)", "conduction_bottom_at": "zone-boundary point k = (0, 0, 1)", "valence_spin_splitting_meV": 0, "valence_spin_splitting_coefficient_α_eV_Å": "under 0.05", "conduction_spin_splitting_meV": 0, "conduction_spin_splitting_coefficient_α_eV_Å": "under 0.05"}, "measured": ["Measured on Cu2SrGeS4 (trigonal): band gap 2.8 eV."], "structure": {"cell": {"a": 6.269, "c": 8.293}, "sites": [["Sr", "2a", 0, 0, 0], ["Cu", "4d", 0, 0.5, 0.25], ["Ge", "2b", 0, 0, 0.5], ["S", "8i", 0.201, 0.201, 0.3407]], "relaxed_in": "r²SCAN", "starting_structure": "a calculated one from the Materials Project"}, "ground_state": {"method": "r²SCAN", "program": "dft", "energy_above_hull_meV_per_atom": 48, "magnetic_order": "none"}, "notes_on_the_results": {"notes": ["Without the coupling, neither edge is a threefold level that lies clear of the other bands, so no split-off energy is given.", "Spins at the valence edge: the band's two branches lie within 1 meV of each other. Near the zone-boundary point k = (0, 0, 1) they have no splitting that is linear in k, or one with a coefficient under 0.05 eV Å. The fit gives about 0.011, which is too small to be resolved here.", "Spins at the conduction edge: the band's two branches lie within 1 meV of each other. Near the zone-boundary point k = (0, 0, 1) they have no splitting that is linear in k, or one with a coefficient under 0.05 eV Å. The fit gives about 0.023, which is too small to be resolved here.", "The remaining notes are on the crystal's structure and ground state.", "The crystal lies 48 meV per atom above another structure of this formula, one from the Materials Project in space group P3_221."]}, "run_times": {"this_property": ["r²SCAN+SOC single point with band energies (8 atoms, 75 k-points, with a search for the band edges over many further k-points): 10 s on 16 vCPUs (AMD EPYC)."]}}